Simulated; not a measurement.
{"property": "adsorption energy", "adsorbate": "SiH3(NiPr2)", "adsorbate_name": "(diisopropylamino)silane", "adsorbate_formula": "C6H17NSi", "surface": "θ-TaN(0001), with a full layer of NH in the places of the next N", "series": ["Adsorption of the monoaminosilanes on θ-TaN(0001), with a full layer of NH in the places of the next N, changing the amino group", "Adsorption of SiH3(NiPr2) on NHx-ended nitrides, changing the nitride"], "definition": "The energy of the slab with one adsorbate, less those of the relaxed clean slab and the free adsorbate, so that a negative one means binding. It has no zero-point, thermal or spin–orbit term.", "method": "Plane-wave PAW DFT, with a dipole correction and Gaussian smearing of 0.2 eV, extrapolated to none. r²SCAN+rVV10 relaxed the slabs at a cutoff of 570 eV with a shifted 2×2 mesh, and their energies are single points with a shifted 3×3 mesh. rev-vdW-DF2 and vdW-DF2 each relaxed the lowest structure and its references again, with no search of its own (so a looser form may be lower in it) and with the slab scaled to its own lattice, at 510 eV (570 for vdW-DF2). The free adsorbate is in a box, at Γ with 0.01 eV of smearing, relaxed from a conformer that the learned potential OrbMol chose. The DFT code's cutoffs are the middle of a smooth edge, and its single points have its search for lower electronic states. The slab's runs have no spin.", "slab": "The slab was cut from the bulk crystal, with 7 atomic layers, and Ta outermost on both sides. The lowest 3 are held at the bulk's places. Its cell has 48 Ta, 48 N and 12 H, and one adsorbate on one side, which is 1.12 per nm².", "search": "The learned potential PET-MAD with D3 and another learned potential proposed poses from 240 starts and 48 further moves. DFT took a few steps in 10 trials, and went on to relax 4. The search was for the whole molecule, and didn't look for its reactions, whose products may lie much lower. Starts were put in contact, so a barrier may lie between the gas and a structure here.", "known_errors": "This sort of face wasn't checked against measurements. On others r²SCAN+rVV10 mostly bound small adsorbates too strongly, with mean errors of 23% for atoms, radicals and CO on bare metals, 31% for other molecules there and 41% on bare conducting compounds. Against the RPA on its own structures, on Cu, Ru, Mo and TiN, r²SCAN+rVV10 bound molecules more strongly by 0.42 eV on average (44%, in 38 cases), and atoms and radicals by 0.45 eV (12%, in 17). rev-vdW-DF2 did so by 21% and 13%. In 70 random cases, two searches that were at least as thorough as this one differed by over 0.05 eV in five (by up to 1.2 eV, or about 50%), and in a sixth only one of them found a minimum with the molecule whole. So a lower structure is missed in a few per cent or more. In 25 cases, 1.3 to 2 times the area moved the energy by 0.02 eV on average (1%), and 0.19 at most. On ten metallic faces two more held layers moved CO's and O's energies by 0.06 eV on average (2%), and by 0.13 at most.", "notes": ["θ-TaN has the structure of WC, and isn't the usual hexagonal phase, ε. Barrier films are mostly cubic or amorphous. The full, ordered layer is an idealised ending."], "adsorption_energy_eV": {"r²SCAN+rVV10": -0.66, "rev-vdW-DF2": -0.55, "vdW-DF2": -0.58}, "agreement": "The 3 functionals agree on the sign. They span 0.11 eV, or 17% of r²SCAN+rVV10's value.", "log10_of_the_desorption_rate_per_s": {"about": "Only an estimate, which takes the binding energy for the barrier. Its prefactor of 1e16 per second is assumed, and could be off by two or three powers of ten. Each 0.1 eV of error in the energy is about another, and r²SCAN+rVV10 mostly binds too strongly, so the true rate is probably higher, and may lie outside the range. A reaction may come first.", "150 °C": {"r²SCAN+rVV10": 8, "range_over_the_functionals": [8, 9]}, "300 °C": {"r²SCAN+rVV10": 10, "range_over_the_functionals": [10, 11]}}, "in_r²SCAN+rVV10": {"geometry": {"about": "A bond here is a distance within 0.4 Å of the sum of two covalent radii, or 0.3 Å with H.", "binding": "No atom of it is within bonding distance of the surface, and it has no ordinary hydrogen bond.", "pair_that_comes_nearest_to_a_bond_ang": {"adsorbate H to surface H": 2.08}, "height_of_its_lowest_C_over_the_outermost_N_ang": 3.35, "its_most_changed_bonds_free_and_adsorbed_ang": {"Si–H": [[1.495, 1.484], [1.485, 1.495], [1.484, 1.484]]}, "largest_move_in_the_slab_but_for_H_ang": {"Ta": 0.01}, "shortest_distance_to_its_periodic_images_ang": 4.79}, "parts_of_the_energy_eV": {"straining_the_slab": 0.01, "straining_the_adsorbate": 0.0, "between_its_periodic_images_without_the_slab": -0.01, "joining_the_two_in_those_shapes": -0.66}, "rVV10's_term_within_the_whole_eV": -0.52, "bader_charges_e": {"net_on_the_adsorbate's_atoms": -0.01}, "dipole_of_the_free_adsorbate_debye": 1.41, "work_function_clean_and_covered_eV": [2.97, 3.45], "other_relaxed_structures": [{"binding": "No atom of it is within bonding distance of the surface, and it has no ordinary hydrogen bond.", "energy_from_the_same_zero_eV": -0.63}], "structure": {"about": "In Å, from the slab's nearest atom, with z along the outward normal.", "cell_ang": [[10.15, 0.0, 0.0], [-5.075, 8.79, 0.0], [0.0, 0.0, 32.0]], "adsorbate": ["Si 1.64 -2.09 5.12", "H 1.56 -3.27 6.02", "H 0.53 -1.15 5.41", "H 2.91 -1.37 5.45", "C 3.52 -3.59 2.36", "C 2.22 -3.88 3.12", "C 1.31 -4.83 2.35", "N 1.51 -2.65 3.50", "C 1.03 -1.79 2.41", "C -0.49 -1.67 2.42", "C 1.70 -0.42 2.42", "H 3.32 -3.06 1.42", "H 4.18 -2.97 2.97", "H 4.04 -4.51 2.11", "H 2.49 -4.38 4.06", "H 0.97 -4.39 1.41", "H 0.44 -5.09 2.95", "H 1.84 -5.75 2.09", "H 1.31 -2.29 1.47", "H -0.84 -1.19 3.34", "H -0.96 -2.66 2.37", "H -0.85 -1.09 1.57", "H 2.78 -0.52 2.39", "H 1.38 0.17 1.55", "H 1.43 0.14 3.31"], "nearest_atoms_of_the_slab": ["H 0.00 0.00 0.00", "H -0.05 -2.95 0.00", "H 2.59 -1.43 0.01", "H 2.59 -4.47 0.00", "H 0.01 -5.91 0.00", "H 5.12 -2.96 0.00", "H 2.58 1.45 0.01", "H -2.53 -1.50 0.01", "H 2.56 -7.35 0.01", "H 5.10 -5.88 0.01", "N 0.01 -2.96 -1.00", "N 2.56 -1.49 -1.00", "N 2.56 -4.43 -1.01", "N 0.01 -0.03 -1.01", "N 0.01 -5.90 -1.01", "N 5.10 -2.96 -1.01", "N 2.56 1.43 -1.01", "N -2.52 -1.50 -1.01", "H -2.52 -4.42 0.01", "H 5.10 -0.02 0.01", "N 2.55 -7.36 -1.01", "N 5.09 -5.89 -1.01", "Ta 1.71 -2.96 -2.23", "Ta 1.71 -0.03 -2.24", "Ta -0.83 -1.50 -2.24"]}}, "as_the_other_functionals_relaxed_it": {"rev-vdW-DF2": {"lattice_longer_by_percent": 0.3, "distance_from_its_H_to_H_ang": 2.16}, "vdW-DF2": {"lattice_longer_by_percent": 2.7, "distance_from_its_H_to_H_ang": 2.23}}, "orbital_levels_from_the_vacuum_eV": {"about": "An empty level within 1.2 eV of the vacuum is left out.", "r²SCAN+rVV10": {"free_adsorbate": {"highest_filled": -5.15}}}, "runs_below": "They are those on the slab with its adsorbate, and any that ran out of memory. The references' had like inputs, and are left out with their warnings. The first steps were stopped after six on purpose, which the DFT code can call a failure.", "run_times": ["relaxations with a learned potential, and not DFT (133 atoms): 40 s on one shared H100.", "search for poses with the learned potential PET-MAD-S 1.6.0 and D3 (133 atoms): 1,546 s on 16 vCPUs (AMD EPYC).", "r²SCAN+rVV10 first steps from several poses in the DFT code, 3 runs (133 atoms): 759 to 2,234 s each on 8 vCPUs (AMD EPYC, Intel Xeon).", "r²SCAN+rVV10 relaxation, 2 runs (133 atoms): 108 to 628 s each on 8 vCPUs (AMD EPYC).", "run in the DFT code that needed more memory, 2 runs: 1,282 to 2,019 s each on 8 vCPUs (AMD EPYC, Intel Xeon).", "r²SCAN+rVV10 single point (133 atoms): 887 s on 16 vCPUs (Intel Xeon).", "r²SCAN+rVV10 single point, 3 runs (133 atoms): 792 to 1,047 s each on 8 vCPUs (AMD EPYC, Intel Xeon).", "rev-vdW-DF2 relaxation (133 atoms): 829 s on 8 vCPUs (AMD EPYC).", "rev-vdW-DF2 single point (133 atoms): 269 s on 8 vCPUs (AMD EPYC).", "vdW-DF2 relaxation (133 atoms): 455 s on 8 vCPUs (AMD EPYC).", "vdW-DF2 single point (133 atoms): 251 s on 8 vCPUs (AMD EPYC)."]}